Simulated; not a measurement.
{"formula": "LaAc2ThBi4", "space_group": "P2/m", "property": "optical response and colour of a metal", "method": {"name": "r²SCAN+rVV10", "program": "dft", "known_error": "In our tests on 21 metals, its reflectance near 633 nm missed the measured one by 4 percentage points in the median, but by 19 to 28 in copper, TiN and AuAl₂, and in an earlier test by 38 in VN."}, "notes": ["The spectrum is that of independent particles, without local fields or spin–orbit coupling. The free electrons' damping isn't calculated, but taken as 0.1 eV. The transitions between bands are smeared by 0.1 eV, and their lifetimes, which would smooth peaks and dips, are left out.", "A reflectance is a flat surface's at normal incidence, and the colour is that of its mirror reflection in daylight. They and ε are means over polarisations. The film is free-standing and has that mean ε, and the sunlight is AM1.5G. The sphere is far smaller than the wavelength, and a value for a range is a mean over photon energy.", "r²SCAN+rVV10 misplaces the f levels of La, so the transitions from or to them are unreliable.", "The lowest plasmon is taken as the first energy at which ε₁ rises through zero with an ε₂ under 2, or under 5 if that zero is sharp. The strongest peak of energy loss can lie far higher."], "values": {"unscreened_plasma_energy_of_free_electrons_eV": 2.98, "polarisation_of_plasmon_and_onset": "none, as they are those of the mean ε", "lowest_plasmon_eV": 0.79, "interband_onset_eV": null, "width_of_clear_window_above_plasmon_eV": 0.33, "reflectance_percent": {"450 nm": 41, "550 nm": 38, "633 nm": 38, "650 nm": 38}, "permittivity_at_633_nm": {"ε1": 11, "ε2": 10}, "interband_ε2": {"0.5 eV": 1.1, "0.75 eV": 0.29, "1 eV": 0.32, "1.25 eV": 2.8, "1.5 eV": 7.2, "2 eV": 10, "3 eV": 14, "5 eV": 12}, "colour_CIELAB": {"L*": 68, "a*": 1, "b*": -3, "C*": 3}, "sunlight_absorbed_by_an_opaque_piece_percent": 62, "daylight_through_a_10_nm_film_percent": 36, "width_of_hyperbolic_range_eV": 0.0, "absorption_of_a_small_sphere_in_water_um2_per_um3": {"400 to 700 nm": 9.6, "700 to 1350 nm": 2.6}, "mean_interband_ε2_from_800_to_2500_nm": 2.1}, "structure": {"cell": {"a": 8.185, "b": 4.725, "c": 8.209, "beta": 109.34}, "sites": [["La", "1a", 0, 0, 0], ["Ac", "1f", 0, 0.5, 0.5], ["Ac", "1g", 0.5, 0, 0.5], ["Th", "1e", 0.5, 0.5, 0], ["Bi", "2m", 0.2582, 0, 0.7649], ["Bi", "2n", 0.2496, 0.5, 0.2371]], "relaxed_in": "r²SCAN+rVV10", "starting_structure": "a calculated one from the Alexandria database"}, "ground_state": {"method": "r²SCAN+rVV10", "program": "dft", "energy_above_hull_meV_per_atom": 0, "magnetic_order": "none"}, "notes_on_the_results": {"notes": ["With the transitions between bands, the lowest plasmon lies at 0.79 eV, where the mean ε₁ rises through zero and ε₂, with the free electrons' part, is 2.0. With such a loss a zero counts only if its width is under a fifth of its energy, and this one's width is 0.10 eV, which depends on the assumed damping.", "Up to 8 eV, the mean ε₂ of the transitions between bands has local peaks of 14 at 3.4 eV and 12 at 4.8 eV. It is already over 1 at 0.3 eV, the lowest energy that is looked at, so no onset is given. But it falls under 1 higher up. Counting only energies below 5 eV, it stays there longest from 0.52 eV, and that stretch ends at 1.12 eV. It stays under 1 from the plasmon up to 1.12 eV, which is a clear window of 0.33 eV.", "Between 0.5 and 5 eV, a small sphere of it in water absorbs with its most prominent peak at 0.72 eV, where its cross-section for each volume is 29 μm² per μm³ and ε is −3.3 + 2.6i for the polarisation that absorbs most. By 5 eV that cross-section has risen further, to 46. The sphere's plasmon needs ε₁ near −3.5 and a small ε₂.", "From 4.72 eV to 4.80 eV, ε₁ is negative for one polarisation and positive for another. But to count as hyperbolic it has to be larger in size than ε₂ in both, and no such range is 0.05 eV wide. Within that stretch it comes nearest at 4.77 eV, where ε is −0.41 + 12i at 30° from a and 0.34 + 12i at 50° from c."]}, "run_times": {"this_property": ["r²SCAN+rVV10 single point with independent-particle optics (8 atoms, 224 k-points, 127 empty bands, k·p interpolation between the k-points): 66 min on 16 vCPUs (Intel Xeon)."]}}